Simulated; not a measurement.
{"formula": "ZrTa6Sn6", "space_group": "P6/mmm", "property": "electric field gradients and quadrupole couplings", "method": {"name": "r²SCAN", "program": "dft", "known_error": "In our tests on 74 crystals, 83 quadrupole couplings of various elements lay typically 10% from the measured ones, and within 25% four times in five, though small ones can be far off."}, "notes": ["The gradients are for atoms at rest. Vzz is the tensor's principal value of largest size. A coupling is the size of eQVzz/h, for the isotope's tabulated quadrupole moment Q (Stone, IAEA, INDC(NDS)-0833, 2021). A site's number counts its element's sites in the structure's order.", "Spin–orbit coupling is left out, which can move the gradients at and beside Ta and Sn. In our tests it moved some heavy elements' by next to nothing, and Bi's in Bi₂Se₃ by over half."], "caution": "Some of these results are doubtful; see the notes after them.", "structure": {"cell": {"a": 5.709, "c": 9.58}, "sites": [["Zr", "1a", 0, 0, 0], ["Ta", "6i", 0.5, 0, 0.2483], ["Sn", "2c", "1/3", "2/3", 0], ["Sn", "2d", "1/3", "2/3", 0.5], ["Sn", "2e", 0, 0, 0.3212]], "relaxed_in": "r²SCAN", "starting_structure": "a guess, made by putting other elements into another crystal's structure, and relaxing or resizing it with learned potentials"}, "values": {"sites": {"Zr": {"Vzz_1e21_V_per_m2": -3.76, "asymmetry": 0.0, "isotope": "91Zr", "quadrupole_coupling_size_MHz": 16.0, "highest_NQR_line_MHz": 4.8}, "Ta": {"Vzz_1e21_V_per_m2": -35.2, "asymmetry": 0.81, "Vzz_axis": "at right angles to c", "isotope": "181Ta", "quadrupole_coupling_size_MHz": 2701, "highest_NQR_line_MHz": 538}, "Sn1": {"Vzz_1e21_V_per_m2": -19.4, "asymmetry": 0.0}, "Sn2": {"Vzz_1e21_V_per_m2": -22.7, "asymmetry": 0.0}, "Sn3": {"Vzz_1e21_V_per_m2": 17.6, "asymmetry": 0.0}}}, "ground_state": {"method": "r²SCAN", "program": "dft", "energy_above_hull_meV_per_atom": 0, "magnetic_order": "none"}, "notes_on_the_results": {"notes": ["By Löwdin's projections, Ta's d orbitals hold 4.20 electrons, and dxy + dx²−y² − (dxz + dyz)/2 − dz² is −0.23, with z along the axis of Vzz. These counts move charge from anions to cations, so they compare only between sites with like neighbours, and to about 0.03 electron. A positive imbalance makes Vzz more positive, but uneven p orbitals, which aren't counted, often outweigh it.", "At Zr, Sn1, Sn2 and Sn3, a coarser mesh of k-points may change the gradient by up to a quarter, or by 0.04 × 10²¹ V/m² where it is small.", "Where the asymmetry is near 1, Vzz's sign and axis say little.", "The remaining notes are on the crystal's structure and ground state.", "Spin–orbit coupling takes the ground state's density of states at the Fermi level from 0.39 to 0.30 per eV per atom."]}, "run_times": {"this_property": ["r²SCAN single point with electric field gradients (13 atoms, 847 k-points): 13 s on 16 vCPUs (AMD EPYC).", "r²SCAN single point with electric field gradients (13 atoms, 486 k-points): 27 s on 4 vCPUs (AMD EPYC).", "r²SCAN single point (13 atoms, 486 k-points): 43 s on 4 vCPUs (AMD EPYC).", "Together these used 8.1 vCPU-minutes."]}}